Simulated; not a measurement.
{"formula": "Sr2CaMoN4", "space_group": "Pmn2_1", "property": "orbital make-up of the electronic states", "method": {"name": "r²SCAN, with Löwdin's projections of the states", "program": "our DFT code", "known_error": "In our tests on 61 crystals, our DFT code and VASP agreed within 0.05 eV on a centre and 1 point on a share nine times in ten, but another choice of orbitals often changes a share by 10 to 60% of itself, and typically moves a centre by 0.1 eV, or by 0.3 for an early metal's d and 0.7 for a metal's p."}, "notes": ["Our DFT code projects the states on free atoms' orbitals, made orthogonal by Löwdin's method, and our own script averages over energy, so counts and shares are approximate.", "A shell's centre is the mean energy of the middle 80% of its filled states, over all its element's atoms, and its marks are the means around their 10% and 90% points. Its count includes its share of the bonds, so a formally empty shell has one too.", "What a shell has below the lowest energy that is counted, as in the 2s bands of N, O and F, is left out, so its count can be short.", "Energies are from the valence-band top, and states are counted down to −12 eV. A shell may have gaps between its marks, so its centre is a mean and needn't be a level. Weight in a distant band can pull a mark far out, and the centre too.", "The shares of the highest filled and the lowest empty state are means over any states that are degenerate with them. Those within 0.3 eV can differ, since a flatter band nearby can outweigh that state.", "The rest of the states lies in shells that aren't named, such as most elements' outer s, or in no orbital, as between the atoms. At the lowest empty state it is so large that the named shells are a poor description. Most metals' empty p shells aren't projected on, so their neighbours' counts and shares take in part of that weight.", "The empty d shells of Sr and Ca are projected on for the shares, and not for the counts.", "The d shells of Sr and Ca are wide enough to take in part of the neighbours' states, so their weight in the filled states can be too high.", "The remaining notes are on the crystal's structure and ground state.", "The gap in r²SCAN is typically 20 to 30% too narrow, by our tests."], "structure": {"cell": {"a": 7.679, "b": 6.891, "c": 5.567}, "sites": [["Sr", "4b", 0.2437, 0.1753, 0], ["Ca", "2a", 0, 0.3581, 0.4923], ["Mo", "2a", 0, 0.6703, 0.9641], ["N", "2a", 0, 0.411, 0.0662], ["N", "2a", 0, 0.6623, 0.6357], ["N", "4b", 0.2098, 0.8035, 0.0379]], "relaxed_in": "r²SCAN", "starting_structure": "a calculated one from the Alexandria database"}, "values": {"filled_shells": {"Mo 4d": {"electrons_per_atom": 3.8, "centre_eV": -3.19, "lower_mark_eV": -3.6, "upper_mark_eV": -2.8}, "N 2p": {"electrons_per_atom": 4.4, "centre_eV": -1.7, "lower_mark_eV": -3.3, "upper_mark_eV": -0.4}}, "shares_within_0.3_eV_of_the_valence_band_top_percent": {"N 2p": 89, "Sr 4d": 6, "Ca 3d": 2, "the rest": 3}, "shares_within_0.3_eV_of_the_conduction_band_bottom_percent": {"Sr 4d": 27, "Mo 4d": 20, "N 2p": 9, "Ca 3d": 9, "the rest": 35}, "shares_of_the_highest_filled_state_percent": {"N 2p": 94, "Ca 3d": 1, "the rest": 5}, "shares_of_the_lowest_empty_state_percent": {"Sr 4d": 24, "Mo 4d": 16, "N 2p": 9, "Ca 3d": 8, "the rest": 44}}, "ground_state": {"method": "r²SCAN", "program": "our DFT code", "energy_above_hull_meV_per_atom": 67, "magnetic_order": "none"}, "run_times": {"this_property": ["Our DFT code, r²SCAN single point with density of states, 2 runs (16 atoms, 80 k-points, 640-point k-mesh for the density of states): 37 to 59 s each on 16 vCPUs (AMD EPYC).", "Of these, the runs added for the analysis of the shells (methods run: r²SCAN) used 9.9 vCPU-minutes.", "Of these, the runs added for the analysis of the band edges (methods run: r²SCAN) used 16 vCPU-minutes.", "A calculation may also rest on runs that weren't added for it."]}}